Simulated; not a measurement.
{"formula": "CsK2Ag3Sb2", "space_group": "R-3m", "property": "band gap", "method": {"name": "HSE06, without phonons or spin–orbit coupling, but for the values that name the coupling", "program": "dft", "known_error": "In our tests on 80 compounds of Cu or Ag, HSE06 missed the measured gap by 0.35 eV on average, and was usually too narrow."}, "notes": ["The change that spin–orbit coupling makes to the gap is from HSE06 made self-consistent with it.", "Coordinates of k are in the reciprocal axes of the conventional cell."], "values": {"band_gap_eV": 1.58, "gap_type": "direct", "valence_top_at": "zone-boundary point k = (0, 0, 1.5)", "conduction_bottom_at": "zone-boundary point k = (0, 0, 1.5)", "least_direct_gap_eV": 1.58, "band_gap_with_spin_orbit_eV": 1.44, "least_direct_gap_with_spin_orbit_eV": 1.44}, "structure": {"cell": {"a": 6.194, "c": 22.913}, "sites": [["Cs", "3a", 0, 0, 0], ["K", "6c", 0, 0, 0.4138], ["Ag", "9d", 0.5, 0, 0.5], ["Sb", "6c", 0, 0, 0.2554]], "relaxed_in": "r²SCAN+rVV10", "starting_structure": "a calculated one from the Open Quantum Materials Database"}, "ground_state": {"method": "r²SCAN+rVV10", "program": "dft", "energy_above_hull_meV_per_atom": 0, "band_gap_eV": 1.27, "band_gap_with_spin_orbit_eV": 1.14, "magnetic_order": "none"}, "notes_on_the_results": {"notes": ["The valence bands are as high at a point near k = (0.15, 0.42, 1), to within 0.01 eV."]}, "run_times": {"this_property": ["HSE06 single point with band energies, 2 runs (8 atoms): 8 s (16 k-points, bands at 2 k-points) and 35 s (108 k-points, bands at 3 k-points) on 16 vCPUs (AMD EPYC).", "HSE06+SOC single point with band energies (8 atoms, 16 k-points, bands at 2 k-points): 2.5 min on 16 vCPUs (Intel Xeon).", "Together these used 51 vCPU-minutes."]}}